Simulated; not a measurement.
{"material": "amorphous Ga₀.₅Si₀.₅O₁.₀₇N₀.₄₆ on monolayer MoS₂", "family": "amorphous insulators on monolayer channels", "design": {"channel": "MoS2", "host": "Si", "guest": "Ga", "share": 0.5, "nitrogen": 0.3}, "what": "one cell of amorphous Ga₀.₅Si₀.₅O₁.₀₇N₀.₄₆", "formula": "Ga25N23O53Si25", "method": "Quenched from the melt with the learned potential PET-MAD, which also gave the vibrations, and relaxed with its cell in r²SCAN (our DFT code). The gap with vibrations is from one snapshot, so its difference from the gap at rest is noisy. A gap is at Γ. It passes over one filled level for every 20 anions, and up to as many empty ones that are spread over fewer than ten atoms. The optical permittivity is from r²SCAN in VASP.", "check_against_measurements": {"summary": "This method failed its check, against 20 barriers for holes by photoemission on MoS₂ and WS₂ of one or more layers. A change of insulator was 1.31 eV off (root mean square), where 0.5 was allowed and predicting no change gives 1.28. The values were 1.0 eV off, and the worst, one each of TiO₂ and ZnO, 2.5 eV. Three changes of channel on silica were 0.95 eV off, against 0.57. Six conduction edges by internal photoemission were from 0.4 eV too low to 1.4 eV too high. These figures are from before hydrogen was tethered to the anions in the melt. The channel's gap, which the barrier for electrons subtracts, is unchecked, as are the density, the permittivity and the bonds.", "properties": {}}, "caveats": ["By our own rule, a cell is partly crystallised if its cations' strongest Bragg peak is over half a perfect crystal's. Glassy ones have 0.15 to 0.4 of it, and some lie between.", "The hybrid's gaps of these glasses can miss those of real films by about 2 eV either way. Silica's is 9.9 eV against a measured 8.9 (Afanas'ev and Stesmans, 2000)."], "quench_ps": 13.8, "partly_crystallised": false, "density_g_cm3": 3.541, "optical_permittivity_zz": 3.067, "gap_ev": {"r2scan": 3.011, "hse06": 4.011, "dielectric_dependent_pbe0": 5.443, "dielectric_dependent_pbe0_with_vibrations": 5.045}, "cations": {"Ga": {"anions_around": 4.04, "median_bond_angstrom": 1.895}, "Si": {"anions_around": 4.0, "median_bond_angstrom": 1.65}}, "largest_force_left_ev_angstrom": 0.039, "structure_from_learned_potential": {"lattice_angstrom": [[11.928, 0.0, 0.0], [0.0, 11.928, 0.0], [0.0, 0.0, 11.928]], "sites_fractional": [["Si", 0.5401, 0.6715, 0.7182], ["N", 0.7819, 0.5745, 0.9931], ["O", 0.1755, 0.779, 0.1007], ["O", 0.8741, 0.2031, 0.968], ["O", 0.8525, 0.333, 0.6102], ["Ga", 0.3109, 0.0703, 0.1304], ["O", 0.2387, 0.4836, 0.509], ["Si", 0.5422, 0.4447, 0.6321], ["O", 0.0346, 0.4466, 0.3754], ["Ga", 0.9119, 0.1653, 0.2716], ["Si", 0.9616, 0.3757, 0.2862], ["N", 0.8845, 0.2862, 0.3846], ["O", 0.0057, 0.0401, 0.9324], ["Ga", 0.1301, 0.2739, 0.1091], ["O", 0.7598, 0.1279, 0.7444], ["Ga", 0.4756, 0.0815, 0.2906], ["Ga", 0.0832, 0.8188, 0.4328], ["N", 0.9068, 0.9557, 0.7394], ["Ga", 0.515, 0.265, 0.4614], ["Ga", 0.2742, 0.5053, 0.1849], ["Ga", 0.8347, 0.997, 0.4609], ["Ga", 0.4191, 0.023, 0.7857], ["N", 0.447, 0.7382, 0.8015], ["Si", 0.0943, 0.7179, 0.1959], ["Si", 0.7533, 0.2205, 0.0269], ["O", 0.7648, 0.1739, 0.16], ["O", 0.4849, 0.5662, 0.653], ["Ga", 0.5855, 0.0445, 0.5437], ["Si", 0.9896, 0.174, 0.9059], ["O", 0.1141, 0.9243, 0.6745], ["Ga", 0.8357, 0.5903, 0.1497], ["O", 0.438, 0.6015, 0.3965], ["O", 0.4995, 0.4149, 0.5007], ["O", 0.1693, 0.618, 0.2595], ["N", 0.6271, 0.7403, 0.3934], ["O", 0.1611, 0.4346, 0.1019], ["O", 0.6222, 0.0741, 0.3138], ["Si", 0.7954, 0.4328, 0.6818], ["Ga", 0.3756, 0.279, 0.7211], ["O", 0.2364, 0.0883, 0.5877], ["Si", 0.3177, 0.7868, 0.7679], ["N", 0.0007, 0.7304, 0.6906], ["O", 0.2595, 0.7925, 0.8967], ["Si", 0.8162, 0.442, 0.9458], ["Si", 0.6797, 0.794, 0.5246], ["N", 0.6349, 0.1935, 0.5146], ["O", 0.9517, 0.4365, 0.9499], ["N", 0.1103, 0.6793, 0.4923], ["N", 0.3279, 0.9158, 0.7084], ["O", 0.1245, 0.6036, 0.9362], ["O", 0.9728, 0.1765, 0.7688], ["N", 0.8932, 0.1224, 0.555], ["Ga", 0.1326, 0.5549, 0.4029], ["Si", 0.8813, 0.0978, 0.6992], ["O", 0.5424, 0.0616, 0.6978], ["O", 0.1053, 0.5293, 0.6676], ["O", 0.9655, 0.8896, 0.517], ["O", 0.3868, 0.2424, 0.5616], ["O", 0.2552, 0.1959, 0.3926], ["N", 0.0177, 0.2621, 0.2162], ["Si", 0.5699, 0.0472, 0.0311], ["N", 0.5262, 0.9776, 0.9079], ["Si", 0.7247, 0.6598, 0.8961], ["Ga", 0.256, 0.6729, 0.001], ["Si", 0.3122, 0.2687, 0.2873], ["O", 0.6594, 0.7637, 0.9581], ["Si", 0.3233, 0.1411, 0.4976], ["O", 0.7816, 0.4162, 0.8152], ["N", 0.7006, 0.9345, 0.5201], ["Ga", 0.373, 0.4736, 0.4281], ["O", 0.4248, 0.8094, 0.4798], ["O", 0.2385, 0.0171, 0.0028], ["N", 0.3485, 0.1597, 0.8174], ["O", 0.3437, 0.9927, 0.2629], ["N", 0.0253, 0.8363, 0.9192], ["N", 0.6435, 0.1535, 0.9665], ["O", 0.8164, 0.9214, 0.951], ["Si", 0.1794, 0.4218, 0.6216], ["O", 0.4424, 0.8044, 0.056], ["Ga", 0.2298, 0.1589, 0.9072], ["Ga", 0.7749, 0.2412, 0.4975], ["Ga", 0.3543, 0.9184, 0.4012], ["Si", 0.6788, 0.6894, 0.2667], ["O", 0.0551, 0.8112, 0.2843], ["N", 0.8416, 0.029, 0.3035], ["O", 0.7445, 0.3564, 0.025], ["Ga", 0.7381, 0.8556, 0.0643], ["Si", 0.9895, 0.8796, 0.6538], ["O", 0.5712, 0.6631, 0.1835], ["Ga", 0.039, 0.5096, 0.0488], ["O", 0.2148, 0.9038, 0.4821], ["O", 0.7698, 0.758, 0.1806], ["Ga", 0.9788, 0.2668, 0.5229], ["O", 0.9212, 0.4584, 0.1827], ["O", 0.9943, 0.6506, 0.1263], ["O", 0.1048, 0.3177, 0.581], ["Ga", 0.5127, 0.8205, 0.9221], ["Si", 0.48, 0.7263, 0.3901], ["O", 0.5953, 0.7552, 0.6262], ["Ga", 0.1565, 0.8891, 0.9816], ["O", 0.8719, 0.5435, 0.6607], ["N", 0.6596, 0.9749, 0.1209], ["Si", 0.7208, 0.0529, 0.2253], ["O", 0.6347, 0.6166, 0.803], ["O", 0.5093, 0.3519, 0.7216], ["Si", 0.2295, 0.9558, 0.6141], ["O", 0.7538, 0.5785, 0.2794], ["Si", 0.8618, 0.6753, 0.6769], ["O", 0.4183, 0.7731, 0.2726], ["O", 0.2688, 0.3871, 0.7133], ["O", 0.6763, 0.4557, 0.6217], ["Ga", 0.034, 0.7002, 0.8569], ["N", 0.356, 0.6074, 0.1003], ["N", 0.307, 0.4098, 0.3014], ["Si", 0.9308, 0.9354, 0.885], ["Ga", 0.6383, 0.088, 0.821], ["O", 0.23, 0.709, 0.6957], ["O", 0.45, 0.2398, 0.3154], ["O", 0.8276, 0.703, 0.809], ["Si", 0.1199, 0.6588, 0.6297], ["O", 0.7978, 0.7326, 0.5727], ["N", 0.4316, 0.05, 0.4593], ["N", 0.1076, 0.2346, 0.9557], ["N", 0.2683, 0.2165, 0.163], ["O", 0.4681, 0.0875, 0.1158], ["Si", 0.4462, 0.71, 0.1518]]}, "structure_after_r2scan": {"lattice_angstrom": [[12.024, -0.188, -0.251], [-0.188, 12.255, 0.146], [-0.251, 0.146, 11.515]], "sites_fractional": [["Si", 0.5377, 0.6715, 0.7171], ["N", 0.7747, 0.5685, 0.0014], ["O", 0.1805, 0.7734, 0.1002], ["O", 0.8729, 0.2093, 0.9626], ["O", 0.8496, 0.3371, 0.6099], ["Ga", 0.3131, 0.0771, 0.124], ["O", 0.236, 0.4861, 0.5101], ["Si", 0.5443, 0.449, 0.633], ["O", 0.0394, 0.4415, 0.3796], ["Ga", 0.9144, 0.1657, 0.2714], ["Si", 0.965, 0.3711, 0.2874], ["N", 0.887, 0.2837, 0.3835], ["O", 0.9962, 0.0443, 0.9443], ["Ga", 0.1304, 0.276, 0.1067], ["O", 0.762, 0.1088, 0.7437], ["Ga", 0.4792, 0.0857, 0.2905], ["Ga", 0.0772, 0.8159, 0.432], ["N", 0.9118, 0.9522, 0.739], ["Ga", 0.5175, 0.2707, 0.4659], ["Ga", 0.2732, 0.5033, 0.1818], ["Ga", 0.8349, 0.9957, 0.4622], ["Ga", 0.4161, 0.0274, 0.7856], ["N", 0.4468, 0.7344, 0.7987], ["Si", 0.096, 0.7151, 0.194], ["Si", 0.7544, 0.2207, 0.0226], ["O", 0.7682, 0.1726, 0.1594], ["O", 0.4871, 0.5651, 0.6513], ["Ga", 0.588, 0.0467, 0.5407], ["Si", 0.9861, 0.1731, 0.9069], ["O", 0.1174, 0.9237, 0.6775], ["Ga", 0.8347, 0.5837, 0.1595], ["O", 0.4252, 0.6082, 0.4114], ["O", 0.4951, 0.4151, 0.5001], ["O", 0.1694, 0.616, 0.2599], ["N", 0.6233, 0.7383, 0.3961], ["O", 0.1549, 0.4346, 0.101], ["O", 0.6265, 0.0773, 0.3137], ["Si", 0.7944, 0.4361, 0.6753], ["Ga", 0.3811, 0.2824, 0.7247], ["O", 0.2384, 0.0831, 0.5808], ["Si", 0.3207, 0.7876, 0.7652], ["N", 0.0016, 0.7307, 0.6946], ["O", 0.2622, 0.7933, 0.8947], ["Si", 0.8101, 0.4431, 0.9475], ["Si", 0.6763, 0.7986, 0.5265], ["N", 0.6353, 0.1965, 0.5187], ["O", 0.9441, 0.4431, 0.9472], ["N", 0.0945, 0.6767, 0.4925], ["N", 0.3313, 0.9158, 0.7068], ["O", 0.112, 0.6093, 0.9377], ["O", 0.9718, 0.1709, 0.7651], ["N", 0.8903, 0.1235, 0.5525], ["Ga", 0.1272, 0.5583, 0.4062], ["Si", 0.8812, 0.0886, 0.6976], ["O", 0.537, 0.0657, 0.6931], ["O", 0.1115, 0.5298, 0.6752], ["O", 0.9658, 0.8894, 0.5145], ["O", 0.3923, 0.2381, 0.5646], ["O", 0.2614, 0.1952, 0.3858], ["N", 0.0192, 0.2642, 0.2149], ["Si", 0.5698, 0.0467, 0.0298], ["N", 0.5266, 0.9752, 0.9053], ["Si", 0.7256, 0.6593, 0.9025], ["Ga", 0.2498, 0.6716, 0.9964], ["Si", 0.3201, 0.2699, 0.2808], ["O", 0.6648, 0.7635, 0.9563], ["Si", 0.3287, 0.1392, 0.4957], ["O", 0.7728, 0.4207, 0.8119], ["N", 0.6989, 0.9365, 0.5213], ["Ga", 0.3681, 0.4755, 0.4298], ["O", 0.4288, 0.8159, 0.4744], ["O", 0.2382, 0.0185, 0.9954], ["N", 0.3475, 0.16, 0.8172], ["O", 0.3461, 0.9912, 0.2555], ["N", 0.0283, 0.8427, 0.9241], ["N", 0.6435, 0.1521, 0.962], ["O", 0.8187, 0.9147, 0.9536], ["Si", 0.1815, 0.4261, 0.6292], ["O", 0.4528, 0.7966, 0.0505], ["Ga", 0.2259, 0.1634, 0.9006], ["Ga", 0.7752, 0.2375, 0.4931], ["Ga", 0.3529, 0.9223, 0.4012], ["Si", 0.6776, 0.6866, 0.2715], ["O", 0.0577, 0.8082, 0.2772], ["N", 0.8455, 0.0292, 0.3028], ["O", 0.7439, 0.352, 0.0256], ["Ga", 0.7371, 0.859, 0.0702], ["Si", 0.9923, 0.8779, 0.6569], ["O", 0.5694, 0.6509, 0.1863], ["Ga", 0.0333, 0.5106, 0.0525], ["O", 0.2129, 0.8996, 0.479], ["O", 0.7643, 0.761, 0.1891], ["Ga", 0.9766, 0.2701, 0.5327], ["O", 0.9187, 0.4566, 0.1849], ["O", 0.9902, 0.6486, 0.1265], ["O", 0.103, 0.3222, 0.5954], ["Ga", 0.5195, 0.8208, 0.9162], ["Si", 0.4757, 0.727, 0.3901], ["O", 0.5929, 0.7594, 0.6285], ["Ga", 0.1665, 0.8862, 0.9805], ["O", 0.871, 0.5472, 0.6566], ["N", 0.6597, 0.9745, 0.1213], ["Si", 0.7226, 0.0533, 0.2261], ["O", 0.6377, 0.6196, 0.8015], ["O", 0.5148, 0.357, 0.7273], ["Si", 0.2292, 0.9541, 0.6118], ["O", 0.7567, 0.5825, 0.2914], ["Si", 0.8637, 0.6745, 0.6777], ["O", 0.4184, 0.7648, 0.2638], ["O", 0.2789, 0.3899, 0.718], ["O", 0.6756, 0.4611, 0.6112], ["Ga", 0.0144, 0.7067, 0.8693], ["N", 0.3525, 0.6041, 0.0939], ["N", 0.3143, 0.406, 0.2975], ["Si", 0.9326, 0.9365, 0.8922], ["Ga", 0.6379, 0.0848, 0.8173], ["O", 0.2315, 0.7126, 0.6893], ["O", 0.4553, 0.24, 0.312], ["O", 0.8385, 0.6936, 0.8195], ["Si", 0.1163, 0.6577, 0.6351], ["O", 0.794, 0.7394, 0.5789], ["N", 0.4325, 0.052, 0.4578], ["N", 0.1073, 0.2347, 0.9501], ["N", 0.2727, 0.2198, 0.1515], ["O", 0.471, 0.0899, 0.1116], ["Si", 0.4484, 0.7008, 0.1464]]}, "run_times": ["r²SCAN and HSE06 on the channel in our DFT code, 2 runs (3 to 12 atoms): 8 to 30 s each on 16 vCPUs (AMD EPYC, Intel Xeon).", "melt, quench and vibrations of the glass with PET-MAD, 6 runs (126 atoms): 2,041 to 3,072 s each on 4 vCPUs (AMD EPYC).", "r²SCAN relaxation of the glass in our DFT code, 6 runs (126 atoms): 145 to 223 s each on 16 vCPUs (AMD EPYC).", "levels of the glass in our DFT code, once with HSE06 and twice with dielectric-dependent PBE0, 6 runs (126 atoms): 369 to 1,123 s each on 16 vCPUs (AMD EPYC, Intel Xeon).", "melt and quench of the film with PET-MAD, 16 runs (148 atoms): 1,185 to 3,159 s each on 4 vCPUs (AMD EPYC, Intel Xeon).", "relaxation of the sheet on the film with PET-MAD and D3, 16 runs (184 atoms): 229 to 668 s each on 4 vCPUs (AMD EPYC, Intel Xeon).", "r²SCAN+rVV10 relaxation of the stack in our DFT code, 16 runs (184 atoms): 61 to 153 s each on 16 vCPUs (AMD EPYC)."]}